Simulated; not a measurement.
{"formula": "DyPtSb", "space_group": "F-43m", "property": "point defect", "of": {"defect": "As on Sb's site"}, "method": {"name": "r²SCAN supercell at one k-point, searched from several starting structures in PBEsol, corrected for its size, and set against HSE06's band edges", "program": "VASP 6.6.1, with our DFT code for the band edges and the permittivity, and pydefect 0.10.1 for the correction"}, "notes": ["An electron that might trap itself beside it wasn't sought. Only the nearest neighbours are listed, so longer bonds may be left out.", "The remaining notes are on the crystal's structure and ground state.", "Dy is calculated as trivalent, with its 4f electrons held in the core, so their moment and levels are left out. Its PAW file is pslibrary's, regenerated with an added f projector that was set by agreement with VASP.", "The ground state's band edges weren't searched for again with spin–orbit coupling, so its gap with that may be too wide. The ground state's two gaps alone don't show whether spin–orbit coupling has inverted the bands.", "With spin–orbit coupling a gap in r²SCAN is usually too narrow, unless the bands are inverted, so it needn't be nearer the real one than the gap without.", "The ground state's values with spin–orbit coupling are our DFT code's without it, plus the changes that VASP finds in r²SCAN, since our DFT code can't add it with our PAW files that hold 4f electrons in the core."], "caution": "Some of these results are doubtful; see the notes after them.", "structure": {"cell": {"a": 6.568}, "sites": [["Dy", "4a", 0, 0, 0], ["Pt", "4c", 0.25, 0.25, 0.25], ["Sb", "4b", 0.5, 0.5, 0.5]], "relaxed_in": "r²SCAN", "starting_structure": "a calculated one from the Materials Project"}, "values": {"host_band_gap_eV": 0.77, "stable_charges": [0], "transition_levels": [], "formation_energy_with_fermi_level_at_valence_band_top_eV": {"0": 0.4}, "formation_energy_with_fermi_level_in_mid_gap_eV": 0.4, "growth_for_these_energies": {"favours_the_defect": "most", "chemical_potentials_from_elements_at_0_K_eV": {"As": -0.62, "Sb": -0.59}, "in_equilibrium_with": ["solid DyPtAs from the Materials Project"]}}, "ground_state": {"method": "r²SCAN", "program": "our DFT code", "energy_above_hull_meV_per_atom": 0, "magnetic_order_without_4f_moments": "none"}, "notes_on_the_results": {"notes": ["Charges from +2 to −2 were calculated, in a supercell of 48 atoms whose images lie 11.4 Å apart. There, at one mean-value k-point, away from Γ, VASP relaxed 15 defect structures with PBEsol, and then, with r²SCAN, the best at each charge that the defect held. A relaxation stops, often at its first step in the second functional, once it is predicted to gain under 4 meV more in the first or 8 meV in the second, and that gain is counted. One that runs out of steps may have up to 50 meV left. The size correction (after Kumagai and Oba) uses a static permittivity of 19.4. Across a direct gap of only 0.44 eV that permittivity may be too large, and so the correction too small.", "Aligned by the mean electrostatic potential, HSE06's valence-band top lies 0.14 eV below r²SCAN's, and its conduction-band bottom 0.22 eV above r²SCAN's, whose gap is 0.42 eV with the supercell's settings. These values leave out spin–orbit coupling, which narrows the ground state's gap by 0.24 eV. The 4f electrons of Dy are held in the core, so any band edge, level or trapping that they would bring is left out. Unless it is said below, a deep level stays put while those edges move, so its depth changes by that edge's shift.", "The defect is neutral at every Fermi level, with no level in the gap.", "At a charge of 0, it has 4 Pt at 2.84 Å and 6 Dy at 3.24 Å, where Sb had 4 Pt at 2.84 Å and 6 Dy at 3.28 Å.", "The remaining notes are on the crystal's structure and ground state.", "Without spin–orbit coupling, a narrow gap in r²SCAN of a compound of Sb, Te, Hg or Tl can be too wide as well as too narrow."], "on_the_method": {"known_error": "This sort of defect wasn't checked systematically, but donors' levels deeper than 0.1 eV were 0.4 eV from measured ones on average, and anion vacancies' 0.6 eV; formation energies were 0.5 eV off for Schottky and Frenkel pairs, nearly all in halides, and a like calculation of neutral oxygen vacancies was 0.8 eV off."}}, "run_times": {"this_property": ["Our DFT code, r²SCAN single point (3 atoms, 5×5×5 k-mesh): 4 s on 4 vCPUs (AMD EPYC).", "Our DFT code, HSE06 single point (3 atoms, 6×6×6 k-mesh): 10 s on 16 vCPUs (AMD EPYC).", "Our DFT code, r²SCAN single point with band energies (3 atoms, 7×7×7 k-mesh, bands at 4 k-points): 5 s on 4 vCPUs (AMD EPYC).", "Our DFT code, r²SCAN DFPT Γ-point phonons, permittivity and Born charges with their ground state (3 atoms, 8×8×8 k-mesh, 10×10×10 non-uniform k-mesh for the field's response in a reduced basis): 2.3 min on 4 vCPUs (AMD EPYC).", "pydefect, finite-size charge corrections, 12 runs: 2 s each on 4 vCPUs (AMD EPYC), summing to 24 s.", "Its runs, timed or not, include those on the perfect crystal, and any on an element, but not those behind its hull of competing phases."]}}